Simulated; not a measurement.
{"formula": "La3CoGa3", "space_group": "C2/m", "property": "orbital make-up of the electronic states", "method": {"name": "r²SCAN, with Löwdin's projections of the states", "program": "our DFT code", "known_error": "In our tests on 61 crystals, our DFT code and VASP agreed within 0.05 eV on a centre and 1 point on a share nine times in ten, but another choice of orbitals often changes a share by 10 to 60% of itself, and typically moves a centre by 0.1 eV, or by 0.3 for an early metal's d and 0.7 for a metal's p."}, "notes": ["Our DFT code projects the states on free atoms' orbitals, made orthogonal by Löwdin's method, and our own script averages over energy, so counts and shares are approximate.", "A shell's centre is the mean energy of the middle 80% of its filled states, over all its element's atoms, and its marks are the means around their 10% and 90% points. Its count includes its share of the bonds, so a formally empty shell has one too.", "Energies are from the Fermi level, and states are counted down to −12 eV, or −17 for La 5d, Ga 4s and Ga 4p. A shell may have gaps between its marks, so its centre is a mean and needn't be a level. Weight in a distant band can pull a mark far out, and the centre too.", "Densities of states are of both spins, and are converged to about 5%, except beside narrow peaks and in dips. Those at the Fermi level are averaged over about 0.1 eV, so beside a steep edge they take in its tail.", "The rest of the states lies in shells that aren't named, such as most elements' outer s, or in no orbital, as between the atoms. Most metals' empty p shells aren't projected on, so their neighbours' counts and shares take in part of that weight.", "The d shell of La is wide enough to take in part of the neighbours' states, so its weight in the filled states and at the Fermi level can be too high.", "The f shell of La is empty in the free atom, so its count is mixed in from other states, and its weight in the filled states and at the Fermi level depends much on the projection.", "The remaining notes are on the crystal's structure and ground state.", "r²SCAN puts the magnetic metals Cr, Fe and Co too low in energy beside many of their compounds, so one that has been made can seem unstable, most of all where that element is among its competing phases.", "A non-collinear magnetic order, of which none was calculated, may be lower.", "r²SCAN can give a metal moments that are too large, or that the real one lacks, and can choose the wrong order."], "caution": "The crystal's structure or ground state is in some doubt; see the notes after the results.", "structure": {"cell": {"a": 10.92, "b": 4.59, "c": 14.945, "beta": 114.16}, "sites": [["La", "4i", 0.0278, 0, 0.3799], ["La", "4i", 0.0891, 0, 0.9177], ["La", "4i", 0.2727, 0, 0.2278], ["Co", "4i", 0.2532, 0, 0.5776], ["Ga", "4i", 0.3553, 0, 0.4582], ["Ga", "4i", 0.3835, 0, 0.9235], ["Ga", "4i", 0.4153, 0, 0.7516]], "relaxed_in": "r²SCAN", "starting_structure": "a guess, made by putting other elements into a known structure and scaling its cell"}, "values": {"filled_shells": {"La 5d": {"electrons_per_atom": 2.2, "centre_eV": -1.68, "lower_mark_eV": -5.8, "upper_mark_eV": -0.3}, "La 4f": {"electrons_per_atom": 0.1, "centre_eV": -1.09, "lower_mark_eV": -3.9, "upper_mark_eV": -0.2}, "Co 3d": {"electrons_per_atom": 7.7, "centre_eV": -2.09, "lower_mark_eV": -3.3, "upper_mark_eV": -0.8}, "Ga 4s": {"electrons_per_atom": 1.2, "centre_eV": -6.14, "lower_mark_eV": -7.5, "upper_mark_eV": -3.3}, "Ga 4p": {"electrons_per_atom": 2.2, "centre_eV": -1.78, "lower_mark_eV": -5.0, "upper_mark_eV": -0.4}}, "states_at_the_fermi_level_per_eV_per_atom": 0.58, "mean_states_per_eV_per_atom_in_ranges_from_the_fermi_level": {"−1.5 to 0 eV": 0.97, "−0.3 to 0 eV": 0.78, "0 to 0.3 eV": 0.68, "0 to 1.5 eV": 0.8}, "shares_at_the_fermi_level_percent": {"La 5d": 50, "Ga 4p": 26, "Co 3d": 10, "La 4f": 6, "Ga 4s": 2, "the rest": 6}, "states_at_the_fermi_level_per_eV_per_atom_of_its_element": {"La 5d": 0.67, "La 4f": 0.074, "Co 3d": 0.42, "Ga 4s": 0.023, "Ga 4p": 0.35}}, "ground_state": {"method": "r²SCAN", "program": "our DFT code", "energy_above_hull_meV_per_atom": 71, "magnetic_order": "antiferromagnetic"}, "notes_on_the_results": {"notes": ["Within 1.5 eV of the Fermi level the density of states, per eV and atom and averaged over about 0.1 eV, is highest (1.15) at −1.05 eV. Within 1.5 eV of the Fermi level it is lowest (0.57) at +0.05 eV.", "The remaining notes are on the crystal's structure and ground state.", "The crystal's relaxation moved far from the starting structure."]}, "run_times": {"this_property": ["Our DFT code, r²SCAN single point with density of states (28 atoms, 243 k-points, 768-point k-mesh for the density of states, spin-polarised): 11 min on 16 vCPUs (AMD EPYC)."]}}